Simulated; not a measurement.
{"material": "amorphous SiO₂/largely crystalline HfO₂ with an oxide layer of 50% La and 50% Na, at 10.9×10¹⁴ cations/cm²", "family": "thinner and thicker dipole layers between amorphous silica and largely crystalline hafnia", "design": {"dopant": "Na", "codopant": "La", "share": 50, "cations": 12}, "added_cations_1e14_per_cm2": {"La": 5.44, "Na": 5.44}, "method": "Learned potentials made this structure. NEP89 quenched the two films, and PET-MAD relaxed them, and then, with every mass set to 25 u, melted the middle of the stack at 5000 K, held it at 3200 K for 4.5 ps, cooled it to 1400 K in 9 ps and then to 100 K, and relaxed it. r²SCAN at 500 eV (PAW, Γ point, dipole correction) then relaxed it for up to 12 steps, towards 0.12 eV/Å. Atoms tagged 0 stayed where the potentials put them, and those tagged 2 moved as one body. The undoped stacks' and crystalline oxides' values were calculated beforehand in the DFT code, with the same PAW files. A threshold shift is the vacuum step of a blank, which is the same stack with a layer of HfO₂, less this stack's. The blank's layer has as many cations as this one. What HSE06 adds to the blank is taken from a blank with eight. No cell was tested for whether bonds still join the silica to the hafnia.", "check_against_measurements": "At this dose the method failed its check. With La, Al and Y, mean shifts from the blank were 0.37 V off, where predicting no shift gives 0.29, though the three came out in the measured order. From the stack with no layer, which wasn't the check's zero, they were 0.20 V off. The measured values were interpolated or scaled from other doses, and the other elements and quantities are unchecked at this one. Measured with La alone, in other stacks: −55 mV for each 10¹⁴/cm² (Suarez-Segovia et al., IEEE Electron Device Letters), and −0.35 V from a cap of unknown dose (Sato et al., VLSI Symposium 2008). No measured shift was compared for Na.", "limits": "There is no silicon channel, gate metal or fixed charge, and the layer was put at the interface by hand. The potentials have no explicit long-range electrostatics. PET-MAD's energies favour large dipoles more than r²SCAN's do, so it probably exaggerates differences between layers. The slab's free faces can set its gap. The melt's height is fixed by an assumed volume for each oxide, which the added thickness mostly repeats.", "note": "This is one small glass. Its step scatters from glass to glass by 0.6 to 1.2 V, depending on the layer, so only the mean of many is a prediction. A state's shares are as the DFT code divides it among the atoms, and another division would give other shares.", "zero_of_the_shifts": "The blank only adds HfO₂ to HfO₂, which should shift nothing, yet its vacuum step lies 0.41 ± 0.05 V from that of the stack with no layer, for an unknown cause. So the zero of these shifts is unsure by about that much, and those from the blank were mostly more negative than the measured ones.", "threshold_shift_of_all_cells_V": {"mean": -1.613, "standard_error": 0.081, "cells": 126, "mean_from_the_stack_with_no_layer": -1.198}, "r2SCAN": {"vacuum_step_hafnia_less_silica_eV": -0.178, "slab_gap_eV": 3.19, "highest_filled_state_shares": {"O": 0.91, "Si": 0.0, "Hf": 0.0, "Na": 0.02, "La": 0.06}, "lowest_empty_state_shares": {"O": 0.6, "Si": 0.38, "Hf": 0.0, "Na": 0.02, "La": 0.0}, "threshold_shift_V": -0.566, "largest_force_left_eV_per_angstrom": 0.098, "dopants": {"La": {"effective_coordination_number": 5.22, "oxygen_bond_angstrom": 2.422, "share_of_its_oxygens_on_Si": 0.38, "share_of_its_oxygens_on_Hf": 0.54}, "Na": {"effective_coordination_number": 4.5, "oxygen_bond_angstrom": 2.447, "share_of_its_oxygens_on_Si": 0.65, "share_of_its_oxygens_on_Hf": 0.26}}, "Si_O_Si_bridges": 42, "oxygens_on_one_Si": 11, "O_O_bonds": 0}, "structure_from_the_learned_potentials": {"cell_angstrom": [10.5, 10.5, 30.0], "elements": "O O O Si O Si O Si O O O Si Si O Si O Si O O Si O O O Si Si O O O Si Si O Si O Si O Si O Si O Si O O Si O Si O O O O Si O O O O O O O O O O Si O Si O Si O O O O O Si O Hf Hf O Hf O O O O O O Hf O Hf Hf O Hf O Hf O O O O O Hf Hf Hf O O Hf O Hf O O O O Hf Hf O O O Hf O O O Hf O O Hf O O O Hf O O O O O O Hf O Hf O O O Hf O O Hf O O Hf O Na O La La O O Na Na O La Na Na O O O Na O La O La O O La O", "tags": "111010011010001111101001000000111001010101100100101101010011110010001110222112122122121111221112111212121121212122121122212221212111212212121221111111111111111111111111", "positions_angstrom": [[2.802, 5.943, 10.036], [3.774, 1.321, 11.51], [4.894, 10.399, 9.757], [3.048, 6.274, 8.494], [3.047, 7.437, 13.897], [3.704, 4.766, 6.029], [3.866, 1.414, 7.54], [3.698, 10.331, 10.885], [1.138, 9.981, 12.483], [5.513, 8.206, 5.414], [4.976, 5.259, 14.456], [8.765, 9.824, 6.347], [5.03, 0.634, 8.356], [2.208, 0.648, 5.59], [1.655, 10.384, 14.029], [6.15, 0.846, 12.54], [5.643, 7.844, 8.785], [9.572, 8.307, 12.088], [8.45, 1.566, 9.87], [8.962, 6.721, 6.538], [3.526, 4.82, 12.282], [8.94, 5.704, 7.818], [10.147, 10.12, 5.503], [2.257, 4.97, 11.254], [7.987, 1.631, 8.334], [7.657, 6.452, 5.568], [0.04, 3.918, 8.975], [5.44, 9.821, 7.465], [5.764, 9.775, 5.858], [8.961, 4.293, 8.614], [3.929, 9.037, 11.825], [4.004, 8.669, 13.474], [1.09, 1.552, 8.929], [3.611, 1.467, 5.939], [2.461, 5.691, 5.426], [3.966, 4.211, 13.748], [8.666, 0.412, 7.537], [9.021, 1.804, 11.377], [1.766, 6.825, 7.673], [1.116, 10.441, 9.118], [6.324, 6.992, 7.612], [8.008, 4.478, 9.935], [5.178, 2.002, 12.133], [6.371, 1.542, 8.406], [6.106, 6.777, 6.006], [9.114, 0.375, 12.133], [8.414, 3.063, 7.684], [5.112, 5.533, 5.603], [2.457, 10.042, 9.895], [1.471, 6.856, 6.064], [6.438, 8.004, 10.09], [10.432, 9.874, 10.071], [4.819, 0.511, 5.262], [0.984, 5.584, 11.957], [8.879, 8.308, 6.943], [5.836, 3.204, 11.165], [3.632, 4.993, 7.65], [3.628, 3.132, 5.617], [0.848, 9.313, 14.948], [0.035, 2.331, 11.193], [10.21, 9.711, 11.705], [2.785, 4.098, 14.833], [1.202, 9.896, 6.009], [1.726, 8.403, 5.529], [7.229, 4.063, 11.4], [1.096, 9.805, 7.613], [4.09, 7.516, 8.693], [7.354, 10.024, 5.53], [7.068, 5.435, 12.199], [2.149, 3.544, 10.457], [0.838, 2.832, 9.895], [10.402, 6.494, 5.796], [4.122, 9.414, 24.304], [9.379, 9.409, 24.316], [5.269, 0.661, 24.738], [3.133, 9.588, 20.52], [4.167, 0.867, 20.286], [0.342, 2.409, 22.919], [4.148, 3.974, 20.51], [5.594, 5.912, 22.918], [5.265, 4.163, 24.733], [4.487, 6.273, 19.512], [4.118, 5.91, 24.303], [8.125, 2.409, 22.733], [5.527, 4.381, 19.076], [1.46, 0.661, 23.201], [6.841, 4.241, 21.087], [0.399, 7.733, 19.447], [8.233, 5.072, 16.102], [8.235, 5.908, 20.56], [0.345, 9.41, 22.92], [8.12, 5.912, 22.732], [1.66, 0.677, 21.058], [9.338, 4.193, 20.77], [1.073, 6.151, 15.761], [1.454, 7.659, 23.197], [9.855, 6.007, 16.766], [2.964, 2.374, 20.644], [6.868, 7.615, 21.036], [2.828, 0.665, 24.676], [0.537, 0.712, 19.143], [0.022, 7.655, 24.731], [2.928, 5.776, 20.603], [5.264, 7.661, 24.734], [3.95, 0.922, 16.869], [7.282, 0.643, 20.97], [8.083, 0.661, 24.694], [5.864, 7.576, 18.68], [4.119, 2.41, 24.305], [4.541, 8.972, 19.286], [2.868, 5.907, 22.714], [0.498, 0.643, 17.22], [1.456, 4.159, 23.198], [2.873, 9.421, 22.716], [1.639, 4.147, 21.076], [5.6, 9.414, 22.924], [7.998, 2.568, 20.56], [9.64, 5.911, 18.952], [2.825, 4.162, 24.672], [9.376, 2.406, 24.315], [0.34, 5.908, 22.915], [9.446, 7.582, 20.851], [8.079, 7.661, 24.689], [6.71, 4.161, 23.215], [0.022, 4.158, 24.733], [7.437, 0.556, 16.55], [2.872, 2.408, 22.715], [6.98, 5.829, 18.928], [2.826, 7.663, 24.666], [9.618, 2.152, 19.408], [8.088, 9.253, 20.584], [8.22, 2.977, 12.124], [9.374, 5.907, 24.314], [7.274, 9.039, 18.74], [8.078, 4.16, 24.689], [8.129, 9.418, 22.733], [0.295, 4.134, 19.306], [0.026, 0.658, 24.736], [2.022, 7.676, 21.023], [6.714, 0.662, 23.218], [5.46, 7.246, 16.8], [5.599, 2.411, 22.925], [6.709, 7.662, 23.216], [10.328, 7.949, 17.593], [5.044, 6.563, 11.789], [1.775, 2.489, 19.02], [9.286, 9.639, 16.316], [0.65, 7.162, 13.717], [9.071, 7.463, 15.274], [1.457, 1.373, 14.507], [6.969, 9.427, 12.048], [5.489, 0.657, 14.762], [9.793, 9.75, 19.684], [2.232, 2.397, 16.404], [8.441, 2.865, 16.906], [2.407, 9.613, 16.808], [4.334, 4.171, 17.551], [5.558, 8.36, 13.748], [6.761, 2.733, 18.935], [8.461, 6.804, 10.796], [3.298, 10.018, 14.132], [5.771, 0.59, 18.133], [1.616, 5.911, 19.113], [6.969, 6.423, 14.776], [4.667, 2.768, 13.499], [1.787, 9.412, 19.069], [3.428, 5.95, 16.212], [0.116, 4.049, 17.348]]}, "structure_after_r2SCAN": {"cell_angstrom": [10.5, 10.5, 30.0], "elements": "O O O Si O Si O Si O O O Si Si O Si O Si O O Si O O O Si Si O O O Si Si O Si O Si O Si O Si O Si O O Si O Si O O O O Si O O O O O O O O O O Si O Si O Si O O O O O Si O Hf Hf O Hf O O O O O O Hf O Hf Hf O Hf O Hf O O O O O Hf Hf Hf O O Hf O Hf O O O O Hf Hf O O O Hf O O O Hf O O Hf O O O Hf O O O O O O Hf O Hf O O O Hf O O Hf O O Hf O Na O La La O O Na Na O La Na Na O O O Na O La O La O O La O", "tags": "111010011010001111101001000000111001010101100100101101010011110010001110222112122122121111221112111212121121212122121122212221212111212212121221111111111111111111111111", "positions_angstrom": [[2.78, 5.95, 10.022], [3.756, 1.335, 11.454], [4.877, 10.377, 9.737], [3.048, 6.274, 8.494], [2.954, 7.425, 13.777], [3.704, 4.766, 6.029], [3.866, 1.414, 7.54], [3.666, 10.341, 10.847], [1.083, 9.944, 12.346], [5.513, 8.206, 5.414], [4.874, 5.259, 14.38], [8.765, 9.824, 6.347], [5.03, 0.634, 8.356], [2.208, 0.648, 5.59], [1.556, 10.374, 13.894], [6.14, 0.857, 12.465], [5.636, 7.869, 8.769], [9.475, 8.309, 11.959], [8.444, 1.588, 9.866], [8.962, 6.721, 6.538], [3.498, 4.802, 12.2], [8.94, 5.704, 7.818], [10.147, 10.12, 5.503], [2.22, 4.94, 11.197], [7.987, 1.631, 8.334], [7.657, 6.452, 5.568], [0.04, 3.918, 8.975], [5.44, 9.821, 7.465], [5.764, 9.775, 5.858], [8.961, 4.293, 8.614], [3.874, 9.027, 11.75], [3.912, 8.664, 13.393], [1.049, 1.562, 8.887], [3.611, 1.467, 5.939], [2.461, 5.691, 5.426], [3.898, 4.195, 13.67], [8.666, 0.412, 7.537], [9.011, 1.827, 11.373], [1.766, 6.825, 7.673], [1.086, 10.46, 9.096], [6.324, 6.992, 7.612], [7.995, 4.483, 9.918], [5.16, 2.01, 12.077], [6.371, 1.542, 8.406], [6.106, 6.777, 6.006], [9.079, 0.384, 12.104], [8.414, 3.063, 7.684], [5.112, 5.533, 5.603], [2.429, 10.07, 9.858], [1.471, 6.856, 6.064], [6.442, 8.008, 10.073], [10.365, 9.893, 9.989], [4.819, 0.511, 5.262], [0.91, 5.517, 11.849], [8.879, 8.308, 6.943], [5.826, 3.208, 11.109], [3.632, 4.993, 7.65], [3.628, 3.132, 5.617], [0.726, 9.314, 14.799], [0.033, 2.327, 11.182], [10.136, 9.709, 11.611], [2.666, 4.086, 14.684], [1.202, 9.896, 6.009], [1.726, 8.403, 5.529], [7.206, 4.07, 11.371], [1.096, 9.805, 7.613], [4.09, 7.516, 8.693], [7.354, 10.024, 5.53], [7.018, 5.451, 12.146], [2.169, 3.518, 10.386], [0.83, 2.824, 9.878], [10.402, 6.494, 5.796], [3.896, 9.429, 24.081], [9.153, 9.424, 24.093], [5.043, 0.676, 24.515], [2.909, 9.606, 20.313], [3.936, 0.883, 20.076], [0.117, 2.424, 22.696], [3.918, 3.988, 20.308], [5.368, 5.928, 22.696], [5.039, 4.178, 24.51], [4.272, 6.282, 19.313], [3.892, 5.925, 24.08], [7.899, 2.424, 22.51], [5.32, 4.389, 18.896], [1.234, 0.676, 22.978], [6.611, 4.254, 20.869], [0.182, 7.761, 19.254], [8.042, 5.097, 16.009], [8.024, 5.92, 20.348], [0.12, 9.426, 22.698], [7.894, 5.927, 22.509], [1.432, 0.698, 20.844], [9.104, 4.202, 20.564], [0.929, 6.139, 15.6], [1.229, 7.674, 22.974], [9.698, 6.014, 16.595], [2.746, 2.388, 20.428], [6.642, 7.634, 20.813], [2.603, 0.68, 24.454], [0.325, 0.726, 18.935], [-0.204, 7.67, 24.508], [2.702, 5.787, 20.376], [5.038, 7.676, 24.512], [3.742, 0.91, 16.72], [7.059, 0.656, 20.753], [7.857, 0.676, 24.472], [5.659, 7.594, 18.523], [3.893, 2.425, 24.083], [4.327, 8.986, 19.112], [2.642, 5.922, 22.492], [0.279, 0.665, 17.014], [1.23, 4.174, 22.976], [2.648, 9.437, 22.493], [1.405, 4.163, 20.853], [5.374, 9.429, 22.701], [7.775, 2.576, 20.34], [9.446, 5.923, 18.773], [2.599, 4.177, 24.449], [9.151, 2.421, 24.093], [0.114, 5.923, 22.693], [9.218, 7.607, 20.647], [7.854, 7.676, 24.466], [6.484, 4.176, 22.992], [-0.204, 4.173, 24.511], [7.241, 0.554, 16.323], [2.646, 2.424, 22.492], [6.77, 5.842, 18.727], [2.6, 7.678, 24.444], [9.412, 2.161, 19.222], [7.876, 9.274, 20.365], [8.21, 3.007, 12.113], [9.148, 5.922, 24.092], [7.069, 9.057, 18.528], [7.853, 4.175, 24.466], [7.903, 9.434, 22.51], [0.07, 4.128, 19.11], [-0.2, 0.673, 24.513], [1.789, 7.689, 20.809], [6.488, 0.677, 22.996], [5.24, 7.296, 16.648], [5.373, 2.426, 22.702], [6.483, 7.677, 22.993], [10.116, 7.96, 17.404], [4.976, 6.558, 11.748], [1.561, 2.495, 18.807], [9.092, 9.672, 16.113], [0.531, 7.137, 13.576], [8.964, 7.43, 15.065], [1.356, 1.378, 14.306], [6.906, 9.414, 11.983], [5.415, 0.658, 14.663], [9.581, 9.768, 19.47], [2.04, 2.411, 16.243], [8.25, 2.861, 16.628], [2.223, 9.618, 16.642], [4.115, 4.168, 17.391], [5.47, 8.388, 13.67], [6.544, 2.739, 18.724], [8.387, 6.795, 10.708], [3.192, 10.008, 14.03], [5.572, 0.593, 17.95], [1.422, 5.93, 18.873], [6.834, 6.453, 14.671], [4.639, 2.769, 13.44], [1.579, 9.429, 18.855], [3.255, 5.968, 16.093], [-0.073, 4.052, 17.152]]}, "run_times": ["melt and quench of 2 cells with the learned potential PET-MAD, 64 runs (168 atoms): 3,001 to 10,819 s each on 4 vCPUs (AMD EPYC, Intel Xeon).", "r²SCAN relaxation, 126 runs (168 atoms): 140 to 1,086 s each on 16 vCPUs (AMD EPYC, Intel Xeon).", "HSE06 single point, 4 runs (168 atoms): 629 to 934 s each on 16 vCPUs (AMD EPYC, Intel Xeon)."]}